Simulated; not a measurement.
{"formula": "ZrFeRhGa", "space_group": "F-43m", "property": "relaxed structure and formation energy", "method": {"name": "r²SCAN", "program": "dft", "known_error": "On magnetic metals in our tests, it missed measured formation enthalpies by 0.08 eV per atom and volumes by 2% on average. Its competing phases and elements may have used any of our builds. Put on one zero, their energies agreed within 0.13 meV per atom in nine of ten, but about one magnetic run in fifty ended in another state."}, "notes": ["A learned potential took the relaxation's first steps, and DFT finished it. No distortion of lower symmetry was looked for, except any that an order of spins or orbitals brings, so the crystal may be unstable against one.", "The hull is built from a list of measured and predicted phases of these elements, in the same method. Most of those were relaxed by a learned potential and then loosely by DFT, which in a few left the potential's cell as it was.", "In our tests the cohesive energies of 22 transition metals missed by 0.4 eV per atom on average, and a compound carries its elements' errors in proportion.", "The states at the Fermi level are averaged over about 0.1 eV.", "Our list of phases has no other structure of this formula, so none was compared.", "r²SCAN puts the magnetic metals Cr, Fe and Co too low in energy beside many of their compounds, so one that has been made can seem unstable, most of all where that element is among its competing phases. In our tests, the formation energies of CoSb, Co₂P, Zr₂Co, HfCo₂, FeGe, FeSi and Cr₃Si lay about 0.1 to 0.2 eV per atom above measured ones, but those of Pt's alloys with Cr or Fe (CrPt₃, FePt, FePt₃ and Fe₃Pt) lay about as far below.", "r²SCAN can give a metal moments that are too large, or that the real one lacks, and can choose the wrong order."], "caution": "Some of these results are doubtful; see the notes after them.", "structure": {"cell": {"a": 6.247}, "sites": [["Zr", "4a", 0, 0, 0], ["Fe", "4c", 0.25, 0.25, 0.25], ["Rh", "4d", 0.75, 0.75, 0.75], ["Ga", "4b", 0.5, 0.5, 0.5]], "relaxed_in": "r²SCAN", "before_relaxation": {"source": "a calculated one from the Open Quantum Materials Database", "space_group": "F-43m", "cell": {"a": 6.204}, "sites": [["Zr", "4a", 0, 0, 0], ["Fe", "4c", 0.25, 0.25, 0.25], ["Rh", "4d", 0.75, 0.75, 0.75], ["Ga", "4b", 0.5, 0.5, 0.5]]}}, "values": {"formation_energy_eV_per_atom": -0.522, "energy_above_hull_meV_per_atom": 153, "cohesive_energy_eV_per_atom": 5.18, "band_gap_eV": 0.0, "states_at_fermi_level_per_eV_per_atom": 0.39, "unenhanced_sommerfeld_coefficient_mJ_per_K2_per_mol_of_atoms": 0.93, "density_g_per_cm3": 8.71, "volume_Å3_per_atom": 15.24, "magnetic_order": "antiferromagnetic", "kind_of_order_is_decided_in_this_method": true, "net_moment_μB_per_formula_unit": 0.0, "dimensions_of_bonding": 3, "is_polar": null, "nearest_neighbours_Å": {"Fe–Ga": 2.7, "Zr–Fe": 2.7, "Zr–Rh": 2.7}, "neighbours": {"Zr": "4 Fe at 2.70 Å, 4 Rh at 2.70 Å and 6 Ga at 3.12 Å", "Fe": "4 Zr at 2.70 Å, 4 Ga at 2.70 Å and 6 Rh at 3.12 Å", "Rh": "4 Zr at 2.70 Å, 4 Ga at 2.70 Å and 6 Fe at 3.12 Å", "Ga": "4 Fe at 2.70 Å, 4 Rh at 2.70 Å and 6 Zr at 3.12 Å"}, "lowest_mixture_of_other_formulas": [{"formula": "ZrRhGa", "space_group": "P-62m", "share_of_atoms": 0.75, "formation_energy_eV_per_atom": -0.9, "structure_is_from": "the Materials Project"}, {"formula": "Fe", "share_of_atoms": 0.25}], "energy_above_that_mixture_meV_per_atom": 153}, "notes_on_the_results": {"notes": ["The formation energy is relative to ω-Zr (lower in r²SCAN than its usual form), ferromagnetic bcc Fe, fcc Rh and α-Ga.", "In its magnetic order, a distortion strains the crystal by up to 1.3% and shifts atoms by up to 0.01 Å, which is averaged out in the structure that is given.", "The search for the ground state has two passes, and its times and messages cover both. That descent is used where it ends clearly lower. The competing phases had no such descent, so a magnetic one may have a lower state too, which would raise the crystal against it.", "The filling of the orbitals can lower the symmetry, and so split sites and k-points that would be equivalent. The space group, polarity and names of k-points here are those of the structure with any slight distortion averaged out. To within 0.01 Å, the relaxed atoms themselves have the space group Imm2."]}, "run_times": {"relaxation_and_ground_state": ["The learned potential PET-OMat, first guess at the structure, which DFT may not use (4 atoms): 10 s on 4 vCPUs (AMD EPYC).", "r²SCAN single point, 6 runs: from 5 s (4 atoms, 5×5×5 k-mesh, spin-polarised) to 21 s (8 atoms, 256 k-points, spin-polarised, light settings) on 4 vCPUs, summing to 56 s.", "r²SCAN relaxation, 7 runs (4 atoms): from 14 s (9×9×9 k-mesh, spin-polarised, 4 steps) to 19 s (8×8×8 k-mesh, spin-polarised, 7 steps) on 4 vCPUs, summing to 1.9 min.", "r²SCAN relaxation, 2 runs (4 atoms, 15×15×15 k-mesh, spin-polarised, 4 steps): 12 to 14 s each on 16 vCPUs (AMD EPYC).", "r²SCAN single point, 4 runs (spin-polarised): from 13 s (4 atoms, 8×8×8 k-mesh, light settings) to 2.0 min (8 atoms, 720 k-points) on 4 vCPUs, summing to 3.9 min.", "r²SCAN relaxation (8 atoms, 256 k-points, spin-polarised, 8 steps): 75 s on 16 vCPUs (AMD EPYC).", "r²SCAN search for the lowest filling of the orbitals, 3 runs (spin-polarised, light settings): from 23 s (4 atoms, 8×8×8 k-mesh) to 96 s (8 atoms, 256 k-points) on 4 vCPUs (Intel Xeon), summing to 2.8 min.", "r²SCAN relaxation, 11 runs (spin-polarised): from 20 s (4 atoms, 9×9×9 k-mesh, 5 steps) to 4.1 min (8 atoms, 756 k-points, 5 steps) on 4 vCPUs (Intel Xeon), summing to 13 min.", "r²SCAN single point, 6 runs: from 10 s (4 atoms, 5×5×5 k-mesh, spin-polarised) to 88 s (8 atoms, 756 k-points, spin-polarised) on 4 vCPUs (Intel Xeon), summing to 4.0 min.", "r²SCAN single point with band energies (8 atoms, 756 k-points, bands at 318 k-points, spin-polarised): 2.5 min on 4 vCPUs (Intel Xeon).", "Together these used 2.4 vCPU-hours."]}}